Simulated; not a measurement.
{"formula": "Mn2FeO5", "space_group": "Cmcm", "property": "phonon spectrum", "method": {"name": "harmonic phonons by finite displacements in r²SCAN+U", "program": "Our DFT code for the forces and phonopy 4.13 for the interpolation, with our own scripts for the force constants and sums", "known_error": "In our tests of r²SCAN, 11 of 136 crystals with a measured structure had an imaginary mode, and in 7 crystals whose lowest mode was at 20i to 73i cm⁻¹, VASP's lay within 9 cm⁻¹ of it."}, "notes": ["The force constants are from frozen waves at 6 distinct wavevectors, on a superlattice that is at least 7 Å across.", "The electrons are smeared by 0.15 eV, which weakens any anomaly that comes from the Fermi surface.", "The zone's boundary is listed only where a wave doubles the cell.", "The forces are those of its calculated ferrimagnetic order at 0 K.", "r²SCAN can invent an imaginary mode in a magnetic metal: in our test it gave a stable ferromagnet (hcp Co) a large one, in two programs.", "The k-points can move a metal's low modes far: in our tests a denser mesh raised one by half in one metal, and made a large imaginary one real in another.", "The dispersion's lines are in the reciprocal axes of the conventional cell, and run from Γ up to the wave that doubles the primitive cell. A point with * is interpolated, which is least sure for the lowest branches, and can make a real mode imaginary. On a superlattice under 10 Å across, a low mode with * can be off by half or more, as one was in our test of HfVGe.", "A negative frequency is an imaginary one.", "Wavevectors q are in the reciprocal axes of the conventional cell. After ≡ comes the shortest equivalent one.", "The remaining notes are on the crystal's structure and ground state.", "r²SCAN+U can choose the wrong magnetic order, or give one to a crystal that really has none."], "caution": "Some of these results are doubtful; see the notes after them.", "structure": {"cell": {"a": 3.872, "b": 9.525, "c": 9.56}, "sites": [["Mn", "8f", 0, 0.1381, 0.0596], ["Fe", "4c", 0, 0.8005, 0.25], ["O", "4c", 0, 0.2247, 0.25], ["O", "8f", 0, 0.0518, 0.615], ["O", "8f", 0, 0.3149, 0.5587]], "relaxed_in": "r²SCAN+U (U = 1.7 eV on Mn and 2.5 eV on Fe)", "starting_structure": "a calculated one from the Open Quantum Materials Database"}, "values": {"has_imaginary_modes": true, "most_imaginary_frequency_cm-1": -223, "most_imaginary_at": "q = (1/2, 1/2, 0)", "highest_frequency_cm-1": 767, "optical_frequencies_at_gamma_cm-1": [123, 129, 134, 162, 181, 182, 192, 198, 211, 231, 248, 253, 254, 256, 263, 274, 276, 308, 326, 344, 351, 376, 379, 381, 391, 394, 407, 423, 439, 444, 447, 478, 487, 496, 523, 532, 540, 577, 590, 594, 602, 606, 685, 725, 766], "frequencies_at_zone_boundary_cm-1": {"q = (1/2, 1/2, 0)": [-223, -212, -101, 84, 138, 153, 158, 170, 173, 180, 207, 209, 221, 232, 233, 240, 280, 280, 292, 306, 311, 316, 317, 324, 338, 345, 352, 354, 364, 365, 367, 381, 412, 426, 445, 456, 464, 472, 510, 520, 529, 540, 566, 600, 610, 674, 709, 759], "q = (1/2, 1/2, 1/2)": [-217, -217, -49, -49, 146, 146, 168, 168, 178, 178, 217, 217, 230, 230, 250, 250, 267, 267, 286, 286, 308, 308, 317, 317, 336, 336, 354, 354, 365, 365, 376, 376, 434, 434, 442, 442, 469, 469, 517, 517, 537, 537, 582, 582, 636, 636, 741, 741], "q = (0, 0, 1/2)": [70, 70, 76, 76, 140, 140, 166, 166, 179, 179, 208, 208, 234, 234, 252, 252, 262, 262, 271, 271, 318, 318, 344, 344, 375, 375, 390, 390, 415, 415, 430, 430, 431, 431, 492, 492, 507, 507, 544, 544, 580, 580, 601, 601, 641, 641, 751, 751], "q = (1, 0, 0) ≡ (0, 1, 0)": [76, 134, 136, 137, 137, 142, 151, 153, 163, 186, 187, 190, 191, 195, 208, 229, 257, 282, 292, 292, 297, 301, 310, 326, 374, 391, 402, 407, 417, 424, 428, 434, 444, 475, 482, 488, 491, 519, 524, 547, 557, 595, 607, 612, 628, 673, 717, 767], "q = (1, 0, 1/2) ≡ (0, 1, 1/2)": [101, 101, 116, 116, 157, 157, 172, 172, 181, 181, 182, 182, 200, 200, 212, 212, 254, 254, 292, 292, 298, 298, 328, 328, 371, 371, 409, 409, 415, 415, 432, 432, 470, 470, 482, 482, 508, 508, 529, 529, 590, 590, 602, 602, 644, 644, 748, 748]}, "dispersion_cm-1": {"(ζ, 0, 0)": {"ζ = 0": [0, 0, 0, 123, 129, 135, 162, 181, 182, 192, 198, 211, 231, 248, 253, 254, 256, 263, 274, 276, 308, 326, 344, 351, 376, 379, 381, 391, 394, 407, 423, 439, 444, 447, 478, 487, 496, 523, 532, 540, 577, 590, 594, 602, 606, 685, 725, 766], "ζ = 1/2*": [-223, -201, -91, 90, 137, 146, 152, 167, 180, 190, 191, 199, 210, 227, 245, 250, 269, 290, 292, 298, 307, 308, 320, 324, 344, 348, 352, 361, 367, 374, 374, 381, 404, 419, 422, 467, 468, 472, 513, 521, 523, 540, 567, 601, 610, 674, 710, 760], "ζ = 1": [76, 134, 136, 137, 137, 142, 151, 153, 163, 186, 187, 190, 191, 195, 208, 229, 257, 282, 292, 292, 297, 301, 310, 326, 374, 391, 402, 407, 417, 424, 428, 434, 444, 475, 482, 488, 491, 519, 524, 547, 557, 595, 607, 612, 628, 673, 717, 767]}, "(0, ζ, 0)": {"ζ = 0": [0, 0, 0, 123, 129, 135, 162, 181, 182, 192, 198, 211, 231, 248, 253, 254, 256, 263, 274, 276, 308, 326, 344, 351, 376, 379, 381, 391, 394, 407, 423, 439, 444, 447, 478, 487, 496, 523, 532, 540, 577, 590, 594, 602, 606, 685, 725, 766], "ζ = 1/2*": [49, 76, 94, 125, 134, 136, 160, 163, 179, 183, 195, 207, 212, 221, 230, 235, 274, 274, 284, 286, 289, 310, 329, 343, 378, 382, 386, 408, 415, 418, 422, 423, 445, 473, 481, 486, 488, 523, 524, 545, 565, 595, 606, 607, 615, 679, 720, 767], "ζ = 1": [76, 134, 136, 137, 137, 142, 151, 153, 163, 186, 187, 190, 191, 195, 208, 229, 257, 282, 292, 292, 297, 301, 310, 326, 374, 391, 402, 407, 417, 424, 428, 434, 444, 475, 482, 488, 491, 519, 524, 547, 557, 595, 607, 612, 628, 673, 717, 767]}, "(0, 0, ζ)": {"ζ = 0": [0, 0, 0, 123, 129, 135, 162, 181, 182, 192, 198, 211, 231, 248, 253, 254, 256, 263, 274, 276, 308, 326, 344, 351, 376, 379, 381, 391, 394, 407, 423, 439, 444, 447, 478, 487, 496, 523, 532, 540, 577, 590, 594, 602, 606, 685, 725, 766], "ζ = 1/4*": [36, 38, 73, 101, 112, 152, 166, 180, 188, 188, 191, 209, 235, 237, 252, 254, 265, 266, 267, 273, 308, 329, 340, 348, 374, 378, 382, 396, 401, 410, 426, 434, 440, 441, 484, 494, 496, 518, 536, 544, 576, 587, 596, 604, 613, 670, 736, 762], "ζ = 1/2": [70, 70, 76, 76, 140, 140, 166, 166, 179, 179, 208, 208, 234, 234, 252, 252, 262, 262, 271, 271, 318, 318, 344, 344, 375, 375, 390, 390, 415, 415, 430, 430, 431, 431, 492, 492, 507, 507, 544, 544, 580, 580, 601, 601, 641, 641, 751, 751]}}, "density_of_states": {"bin_width_cm-1": 40, "percent_of_modes": [1, 2, 2, 6, 8, 8, 8, 8, 7, 8, 7, 7, 5, 5, 4, 3, 2, 1, 3, 1], "percent_imaginary": 3.1}, "mean_frequency_cm-1": null, "zero_point_energy_meV_per_atom": null, "vibrational_entropy_J_per_K_mol_atoms": null, "isochoric_heat_capacity_J_per_K_mol_atoms": null}, "ground_state": {"method": "r²SCAN+U", "program": "our DFT code", "energy_above_hull_meV_per_atom": 54, "magnetic_order": "ferrimagnetic"}, "notes_on_the_results": {"notes": ["The imaginary modes weren't calculated again with more k-points, although too few can make one where the bands are steep.", "There are imaginary modes at 2 of the 6 wavevectors that were calculated. The lowest calculated mode is 223i cm⁻¹ at q = (1/2, 1/2, 0). It has 63% of its kinetic energy on O and 30% on Mn. O moves furthest. So the crystal, as calculated, would distort at 0 K, unless zero-point motion prevents it. Heat can make such a structure stable, which harmonic phonons can't show.", "The sums over the modes don't count as values, since they need every mode to be real. With every imaginary mode, which is 3.1% of all, taken as a real one of the same size, the sums over the zone give a mean frequency of 356 cm⁻¹, a zero-point energy of 66.1 meV per atom, and at 298 K an entropy of 18.4 and a heat capacity of 19.2 J/(K·mol of atoms). The lowest gap in the spectrum runs from 685 to 709 cm⁻¹.", "It's calculated as a metal, without LO–TO splitting, so if the real crystal has a gap, the top of each band of modes may be too low.", "The remaining notes are on the crystal's structure and ground state.", "The crystal comes out as a metal with its U, which suits insulators: a U favours moments, and an order of charges or orbitals that would open a gap can be missed."]}, "run_times": {"this_property": ["Our DFT code, r²SCAN+U single point, 66 runs (spin-polarised): from 16 s (16 atoms, 240 k-points) to 1.9 min (32 atoms, 120 k-points) on 16 vCPUs, summing to 80 min.", "phonopy, phonon spectrum and thermal properties from given force constants (16 atoms): 2 s on 4 vCPUs (AMD EPYC).", "phonopy, phonon density of states from given force constants (16 atoms): 2 s on 4 vCPUs (AMD EPYC).", "phonopy, phonon dispersion from given force constants (16 atoms): 1 s on 4 vCPUs (AMD EPYC).", "Together these used 21 vCPU-hours."]}}